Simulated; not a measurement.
{"formula": "MgZnTeSe", "space_group": "R3m", "property": "Pockels effect", "method": {"name": "r²SCAN perturbation theory for χ⁽²⁾, the Raman tensors and the Born charges, and r²SCAN+rVV10 finite displacements for the vibrations at Γ, in a clamped cell at 0 K and at low optical frequency", "program": "The DFT code, with our own scripts for combining those by Veithen, Gonze and Ghosez's formula", "known_error": "In our tests on ten bulk crystals with gaps over 1.5 eV in r²SCAN, a main entry was typically 16% from the measured one and 0.6 to 1.3 times it, but three or four times off against films of AlN and GaN, and other entries were rougher."}, "notes": ["r is in Voigt's notation, with x along a and z along c. Symmetry gives the entries that aren't listed, and all change sign in the inverted crystal.", "Each largest value is over all polarisations of the light and directions of the field. The field's sense, which isn't given, is the one that makes r positive, and its parts' signs follow that.", "A field E changes the refractive index n by −n³rE/2.", "The values leave out spin–orbit coupling.", "The remaining notes are on the crystal's structure and ground state.", "The gap in r²SCAN+rVV10 is typically 20 to 30% too narrow, by our tests.", "With spin–orbit coupling a gap in r²SCAN+rVV10 is usually too narrow, so it needn't be nearer the real one than the gap without."], "values": {"largest_r_pm_per_V": 2.4, "largest_n3r_pm_per_V": 34.8, "largest_n3r_over_the_permittivity_along_the_field_pm_per_V": 4.14, "of_the_largest_r": {"light_polarised": "at θ = 76° from z and φ = −30° from x", "field": "at θ = 67° from z and φ = −30° from x", "electrons_part_pm_per_V": 2.44, "ions_part_pm_per_V": -0.03, "clamped_permittivity_along_the_field": 8.4, "vibrations_that_give_most": [{"frequency_cm-1": 276, "part_pm_per_V": -0.15, "kinetic_energy": "76% on Mg and 24% on Se"}, {"frequency_cm-1": 254, "part_pm_per_V": 0.06, "kinetic_energy": "91% on Mg"}, {"frequency_cm-1": 50, "part_pm_per_V": 0.04, "kinetic_energy": "49% on Se, 22% on Te, 16% on Mg and 13% on Zn"}]}, "r_pm_per_V": {"r22": -1.95, "r33": 1.88, "r13": -1.09, "r51": -0.82}, "electrons_parts_pm_per_V": {"r22": -2.0, "r33": 2.11, "r13": -0.91, "r51": -0.97}, "ions_parts_pm_per_V": {"r22": 0.04, "r33": -0.23, "r13": -0.18, "r51": 0.15}, "refractive_indices_for_light_polarised": {"across c": 2.441, "along c": 2.356}}, "structure": {"cell": {"a": 4.263, "c": 20.817}, "sites": [["Mg", "3a", 0, 0, 0], ["Zn", "3a", 0, 0, 0.4881], ["Te", "3a", 0, 0, 0.8654], ["Se", "3a", 0, 0, 0.37]], "relaxed_in": "r²SCAN+rVV10", "starting_structure": "a calculated one, made by putting other elements into a structure from the Materials Project or the Crystallography Open Database and relaxing it with the learned potential PET-OMat"}, "ground_state": {"method": "r²SCAN+rVV10", "program": "dft", "energy_above_hull_meV_per_atom": 38, "magnetic_order": "none"}, "notes_on_the_results": {"notes": ["The electrons' response keeps r²SCAN's own gap, which is about 2.2 eV on its k-mesh, though a mesh can miss the band edges. The cell is clamped, as above its acoustic resonances, so the part that a piezoelectric strain adds is left out.", "The product n³r is largest for about the same light and field as r.", "The ratio of n³r to the clamped permittivity along the field is largest for about the same light and field as r."]}, "run_times": {"this_property": ["r²SCAN DFPT Raman tensors and χ⁽²⁾ with their ground state (4 atoms, 6×6×6 k-mesh, 12×12×12 k-mesh for the density and further k-points of its own for the field's response): 1.8 min on 16 vCPUs (AMD EPYC).", "r²SCAN+rVV10 finite-difference Γ-point phonons with their ground state (4 atoms, 196 k-points): 20 s on 16 vCPUs (AMD EPYC).", "r²SCAN DFPT permittivity and Born charges with their ground state (4 atoms, 196 k-points, further k-points of its own for the field's response): 57 s on 4 vCPUs (Intel Xeon Platinum 8488C).", "Together these used 38 vCPU-minutes."]}}